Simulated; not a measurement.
{"material": "amorphous Tm₀.₈Y₀.₂O₁.₅ on monolayer WS₂", "family": "amorphous insulators on monolayer channels", "design": {"channel": "WS2", "host": "Tm", "guest": "Y", "share": 0.2, "nitrogen": 0}, "what": "one periodic stack of amorphous Tm₀.₈Y₀.₂O₁.₅ and monolayer WS₂, with two interfaces", "formula": "Tm35W12Y9H8O70S24", "method": "A stack is periodic, with one perfect trigonal prismatic sheet of 12 formula units between the two faces of a film of the insulator. The film was melted and quenched alone by the learned potential PET-MAD, with every mass set to 25 u, and four hydrogens on each face, which extra anions balance (two H₂O in an oxide). Restraints kept it within 21 Å, the anions apart, and each hydrogen on an anion near its face. That potential, with D3's dispersion, laid the sheet on the film and set the stack's height. Then r²SCAN+rVV10 relaxed its atoms for up to about eight steps at Γ, and r²SCAN at one other k-point lined up the sheet and the film's middle by the potentials at their atoms. The insulator's edges are medians over 6 cells of the glass alone, which PET-MAD quenched and r²SCAN relaxed. They are from PBE0 with 1/ε∞ of exact exchange, in one snapshot of PET-MAD's zero-point and 300 K vibrations. The sheet is cut from the 2H crystal, as r²SCAN+rVV10 relaxes that. Its edges are the free sheet's in HSE06, each moved as spin–orbit coupling moves r²SCAN's. The code is our DFT code, but for the crystal, the spin–orbit shifts and the glass's ε∞, which are VASP's.", "check_against_measurements": {"summary": "This method failed its check, against 20 barriers for holes by photoemission on MoS₂ and WS₂ of one or more layers. A change of insulator was 1.31 eV off (root mean square), where 0.5 was allowed and predicting no change gives 1.28. The values were 1.0 eV off, and the worst, one each of TiO₂ and ZnO, 2.5 eV. Three changes of channel on silica were 0.95 eV off, against 0.57. Six conduction edges by internal photoemission were from 0.4 eV too low to 1.4 eV too high. These figures are from before hydrogen was tethered to the anions in the melt. The channel's gap, which the barrier for electrons subtracts, is unchecked, as are the density, the permittivity and the bonds.", "properties": {}}, "known_limit": "Where our DFT code holds a lanthanide's 4f shell in the core, it uses pslibrary's PAW files with an added f projector. That projector was set by agreement with VASP, so a repeat in VASP isn't wholly independent.", "caveats": ["The barriers rest on the dipoles of the film's faces, which the potential and the assumed amount of hydrogen set, and the standard errors leave that out. The potential feels no long-range field, and nothing keeps a film unpolarised. So a stack's barriers are for the film's middle, between faces whose own can differ by 2 eV. An insulator that is grown on a sheet may meet it quite differently, and its screening of the sheet's gap isn't included.", "A stack has a gap if r²SCAN gives it over 0.3 eV at its one k-point. The others are averaged in, and the mean is unsound if they are the majority.", "The learned potential treated Tm as Lu. DFT has Tm with its 4f shell in the core, so the edges leave out any 4f levels.", "By our own rule, a cell is partly crystallised if its cations' strongest Bragg peak is over half a perfect crystal's. Glassy ones have 0.15 to 0.4 of it, and some lie between.", "The hybrid's gaps of these glasses can miss those of real films by about 2 eV either way. Silica's is 9.9 eV against a measured 8.9 (Afanas'ev and Stesmans, 2000).", "The quick quench leaves defects in some films, such as molecules of water, or silicon with under four anions."], "this_stack": {"electron_barrier_ev": 3.528, "hole_barrier_ev": 0.081, "r2scan_gap_at_one_k_point_ev": 1.232}, "mean_of_all_stacks": {"electron_barrier_ev": 3.063, "hole_barrier_ev": 0.546, "percent_with_a_gap": 100.0}, "partly_crystallised": false, "strongest_bragg_peak_of_the_cations": 0.371, "closest_pair_across_without_hydrogen": {"atoms": "S–O", "angstrom": 2.9}, "hydrogens_on_no_anion": 0, "oxygens_with_two_or_more_hydrogens": 0, "quench_ps": 14.4, "structure_from_learned_potential": {"lattice_angstrom": [[10.97, 0.0, 0.0], [-5.485, 9.5, 0.0], [0.0, 0.0, 24.386]], "sites_fractional": [["W", 0.1821, 0.6674, 0.0605], ["S", 0.8501, 0.3314, 0.9947], ["S", 0.8482, 0.3321, 0.1235], ["W", 0.3481, 0.9987, 0.0602], ["S", 0.0157, 0.6667, 0.9965], ["S", 0.0132, 0.6642, 0.124], ["W", 0.1811, 0.1643, 0.0609], ["S", 0.8472, 0.831, 0.9972], ["S", 0.8487, 0.8321, 0.1257], ["W", 0.3493, 0.4973, 0.0619], ["S", 0.0146, 0.1634, 0.9965], ["S", 0.0153, 0.1666, 0.1252], ["W", 0.5152, 0.8312, 0.0616], ["S", 0.1848, 0.5002, 0.9978], ["S", 0.1799, 0.4996, 0.1235], ["W", 0.5158, 0.331, 0.0599], ["S", 0.181, 0.9988, 0.9963], ["S", 0.1823, 0.9984, 0.125], ["W", 0.6824, 0.6644, 0.0618], ["S", 0.3477, 0.3315, 0.9966], ["S", 0.3503, 0.3298, 0.1248], ["W", 0.8489, 0.9983, 0.0612], ["S", 0.515, 0.6615, 0.9989], ["S", 0.5145, 0.6648, 0.1261], ["W", 0.6827, 0.1649, 0.0594], ["S", 0.3484, 0.8319, 0.997], ["S", 0.3492, 0.8339, 0.1243], ["W", 0.8485, 0.4976, 0.0594], ["S", 0.5149, 0.1644, 0.9955], ["S", 0.5173, 0.1652, 0.1234], ["W", 0.0149, 0.8326, 0.0608], ["S", 0.6816, 0.4988, 0.9962], ["S", 0.6822, 0.4963, 0.1242], ["W", 0.0143, 0.3303, 0.0599], ["S", 0.6823, 0.9964, 0.9967], ["S", 0.6822, 0.9998, 0.1247], ["O", 0.4932, 0.7888, 0.8987], ["O", 0.2023, 0.5296, 0.5701], ["O", 0.9589, 0.2098, 0.3663], ["Tm", 0.2096, 0.3302, 0.3892], ["Y", 0.8819, 0.2061, 0.4486], ["O", 0.3706, 0.8473, 0.5522], ["O", 0.925, 0.4096, 0.7769], ["Tm", 0.2416, 0.0579, 0.3735], ["O", 0.5528, 0.371, 0.4956], ["Y", 0.2081, 0.2328, 0.8307], ["O", 0.489, 0.9521, 0.7644], ["Tm", 0.3572, 0.6315, 0.269], ["O", 0.966, 0.1217, 0.5179], ["O", 0.2605, 0.0494, 0.5327], ["O", 0.6715, 0.5855, 0.4036], ["O", 0.64, 0.3001, 0.7115], ["Tm", 0.7328, 0.3328, 0.5185], ["Tm", 0.5665, 0.0086, 0.3945], ["Y", 0.9211, 0.684, 0.4254], ["Tm", 0.6706, 0.2767, 0.2653], ["O", 0.0141, 0.9744, 0.7035], ["O", 0.6857, 0.8458, 0.7672], ["Y", 0.3061, 0.5602, 0.877], ["O", 0.0912, 0.2486, 0.7596], ["Tm", 0.004, 0.3543, 0.707], ["O", 0.9203, 0.394, 0.6264], ["O", 0.1342, 0.2994, 0.6427], ["O", 0.5023, 0.8414, 0.2344], ["O", 0.7069, 0.9902, 0.4536], ["O", 0.1243, 0.3381, 0.8779], ["Tm", 0.5023, 0.5927, 0.7631], ["O", 0.1253, 0.8862, 0.4329], ["Tm", 0.2209, 0.6371, 0.3924], ["Tm", 0.0424, 0.9846, 0.4925], ["O", 0.499, 0.5476, 0.2817], ["Tm", 0.03, 0.2744, 0.2828], ["O", 0.5788, 0.0717, 0.3089], ["O", 0.3794, 0.295, 0.3689], ["O", 0.0197, 0.6103, 0.3659], ["O", 0.5163, 0.016, 0.6516], ["Tm", 0.7386, 0.9481, 0.5427], ["O", 0.3934, 0.4194, 0.7039], ["O", 0.1997, 0.9252, 0.3042], ["Tm", 0.6696, 0.5958, 0.5413], ["O", 0.1553, 0.1758, 0.311], ["O", 0.0948, 0.5669, 0.8783], ["O", 0.8435, 0.5648, 0.5079], ["Tm", 0.694, 0.593, 0.3152], ["O", 0.3864, 0.6845, 0.8047], ["Tm", 0.6457, 0.7734, 0.425], ["O", 0.4555, 0.7016, 0.6919], ["O", 0.6789, 0.5628, 0.7421], ["Tm", 0.4095, 0.262, 0.5624], ["Y", 0.3682, 0.3099, 0.2757], ["Tm", 0.751, 0.4367, 0.7764], ["O", 0.6106, 0.3097, 0.5938], ["Tm", 0.0376, 0.713, 0.2936], ["O", 0.6974, 0.9004, 0.3479], ["O", 0.1587, 0.6814, 0.4788], ["O", 0.3984, 0.4497, 0.8327], ["Y", 0.9032, 0.825, 0.6299], ["Tm", 0.2096, 0.2009, 0.6952], ["O", 0.7465, 0.6117, 0.622], ["Y", 0.4427, 0.0939, 0.7226], ["Tm", 0.5907, 0.9114, 0.8263], ["O", 0.4514, 0.1789, 0.2455], ["O", 0.6998, 0.241, 0.4355], ["Tm", 0.3168, 0.5212, 0.6432], ["O", 0.2792, 0.5061, 0.4415], ["O", 0.0773, 0.7851, 0.5969], ["O", 0.3446, 0.1565, 0.6437], ["Tm", 0.0404, 0.5996, 0.5537], ["Tm", 0.6215, 0.9119, 0.6894], ["O", 0.0319, 0.0061, 0.822], ["Tm", 0.5658, 0.3332, 0.4101], ["O", 0.1106, 0.1187, 0.4208], ["O", 0.1212, 0.7359, 0.7942], ["Tm", 0.7109, 0.2117, 0.6391], ["Y", 0.9257, 0.3237, 0.8571], ["O", 0.795, 0.0985, 0.8345], ["O", 0.8656, 0.8602, 0.4323], ["O", 0.1778, 0.5522, 0.6958], ["Tm", 0.2869, 0.7361, 0.7404], ["O", 0.2277, 0.3932, 0.2312], ["O", 0.3474, 0.7743, 0.3275], ["Tm", 0.3519, 0.6594, 0.5092], ["Tm", 0.6959, 0.9867, 0.2679], ["O", 0.8988, 0.7768, 0.3286], ["O", 0.1932, 0.6993, 0.2361], ["Tm", 0.3045, 0.9092, 0.4795], ["O", 0.8635, 0.8371, 0.5428], ["O", 0.8254, 0.2172, 0.2521], ["O", 0.1946, 0.4704, 0.3288], ["O", 0.8109, 0.1335, 0.7011], ["O", 0.7403, 0.8958, 0.626], ["O", 0.4223, 0.8125, 0.4356], ["O", 0.9095, 0.0215, 0.2637], ["O", 0.8251, 0.5469, 0.2499], ["O", 0.4604, 0.4666, 0.5907], ["O", 0.4197, 0.078, 0.4157], ["O", 0.2881, 0.1282, 0.7679], ["Tm", 0.1112, 0.9152, 0.7666], ["O", 0.2455, 0.8912, 0.701], ["Tm", 0.3797, 0.9379, 0.2654], ["O", 0.9525, 0.3896, 0.5034], ["Tm", 0.293, 0.9355, 0.6124], ["O", 0.6519, 0.3869, 0.3291], ["Tm", 0.8948, 0.0409, 0.7692], ["Tm", 0.931, 0.9869, 0.3566], ["O", 0.5789, 0.7209, 0.5101], ["O", 0.7277, 0.3603, 0.8585], ["O", 0.7539, 0.1564, 0.5593], ["Tm", 0.5859, 0.4428, 0.6648], ["Y", 0.0118, 0.2997, 0.5722], ["H", 0.1697, 0.6839, 0.1977], ["H", 0.9728, 0.9981, 0.2457], ["H", 0.2258, 0.3846, 0.1919], ["H", 0.8234, 0.5694, 0.2118], ["H", 0.0801, 0.6191, 0.9066], ["H", 0.6706, 0.3589, 0.8885], ["H", 0.5352, 0.8273, 0.9335], ["H", 0.1012, 0.672, 0.8257]]}, "structure_after_r2scan": {"lattice_angstrom": [[10.97, 0.0, 0.0], [-5.485, 9.5, 0.0], [0.0, 0.0, 24.386]], "sites_fractional": [["W", 0.2388, 0.7147, 0.0615], ["S", 0.905, 0.3759, 0.9964], ["S", 0.9058, 0.3792, 0.1259], ["W", 0.4052, 0.0469, 0.0628], ["S", 0.0722, 0.714, 0.9969], ["S", 0.0685, 0.7113, 0.1248], ["W", 0.2378, 0.2117, 0.0627], ["S", 0.9043, 0.8786, 0.9979], ["S", 0.9066, 0.8789, 0.1275], ["W", 0.4064, 0.545, 0.0632], ["S", 0.0706, 0.2097, 0.998], ["S", 0.0694, 0.211, 0.1266], ["W", 0.5708, 0.8783, 0.0635], ["S", 0.2404, 0.5463, 0.9984], ["S", 0.238, 0.5475, 0.1255], ["W", 0.5726, 0.3784, 0.0619], ["S", 0.2392, 0.047, 0.9978], ["S", 0.2376, 0.045, 0.1273], ["W", 0.7405, 0.7121, 0.0633], ["S", 0.4045, 0.3783, 0.9981], ["S", 0.4071, 0.3775, 0.1269], ["W", 0.9041, 0.044, 0.0628], ["S", 0.5747, 0.7108, 0.0008], ["S", 0.5728, 0.7118, 0.128], ["W", 0.7393, 0.2114, 0.0619], ["S", 0.4061, 0.8823, 0.9986], ["S", 0.4033, 0.88, 0.1272], ["W", 0.905, 0.5438, 0.0604], ["S", 0.5721, 0.2117, 0.9977], ["S", 0.5752, 0.2135, 0.1265], ["W", 0.0718, 0.8801, 0.0618], ["S", 0.7379, 0.5458, 0.9972], ["S", 0.74, 0.5438, 0.1258], ["W", 0.0711, 0.3776, 0.0615], ["S", 0.7373, 0.0429, 0.998], ["S", 0.7375, 0.0447, 0.1273], ["O", 0.4654, 0.7621, 0.9006], ["O", 0.1806, 0.508, 0.5678], ["O", 0.9456, 0.1987, 0.3616], ["Tm", 0.1926, 0.3184, 0.3891], ["Y", 0.8653, 0.1909, 0.4453], ["O", 0.331, 0.8168, 0.5541], ["O", 0.9064, 0.3997, 0.7775], ["Tm", 0.2266, 0.0466, 0.3741], ["O", 0.5381, 0.3583, 0.4938], ["Y", 0.1847, 0.2187, 0.8286], ["O", 0.4649, 0.9365, 0.7636], ["Tm", 0.3542, 0.6243, 0.2716], ["O", 0.9425, 0.1043, 0.5167], ["O", 0.2395, 0.0337, 0.5337], ["O", 0.6731, 0.5687, 0.4016], ["O", 0.6191, 0.2856, 0.7115], ["Tm", 0.7169, 0.3173, 0.5177], ["Tm", 0.5427, 0.9829, 0.3925], ["Y", 0.919, 0.6661, 0.4314], ["Tm", 0.6641, 0.2645, 0.2641], ["O", 0.9895, 0.9605, 0.7048], ["O", 0.6585, 0.8288, 0.7673], ["Y", 0.2791, 0.5428, 0.8746], ["O", 0.0651, 0.235, 0.76], ["Tm", 0.9805, 0.3409, 0.7057], ["O", 0.8973, 0.3792, 0.6235], ["O", 0.1083, 0.2852, 0.6436], ["O", 0.5, 0.833, 0.2318], ["O", 0.6922, 0.9719, 0.449], ["O", 0.1004, 0.3192, 0.8806], ["Tm", 0.481, 0.5803, 0.7625], ["O", 0.1112, 0.878, 0.4321], ["Tm", 0.2096, 0.6285, 0.3927], ["Tm", 0.0237, 0.9705, 0.493], ["O", 0.4964, 0.5436, 0.2825], ["Tm", 0.0273, 0.2638, 0.2798], ["O", 0.5777, 0.0641, 0.3073], ["O", 0.363, 0.2827, 0.3732], ["O", 0.0083, 0.6024, 0.3647], ["O", 0.4909, 0.0009, 0.6512], ["Tm", 0.7202, 0.9332, 0.541], ["O", 0.3687, 0.4046, 0.704], ["O", 0.201, 0.9203, 0.3036], ["Tm", 0.6532, 0.5806, 0.5421], ["O", 0.1529, 0.1693, 0.3095], ["O", 0.0656, 0.5408, 0.8857], ["O", 0.8287, 0.5499, 0.5114], ["Tm", 0.6928, 0.5891, 0.314], ["O", 0.3601, 0.6706, 0.8046], ["Tm", 0.6354, 0.7529, 0.4237], ["O", 0.43, 0.685, 0.6931], ["O", 0.6548, 0.5462, 0.7428], ["Tm", 0.3916, 0.2505, 0.5604], ["Y", 0.3754, 0.304, 0.2803], ["Tm", 0.7277, 0.4211, 0.7771], ["O", 0.5924, 0.3013, 0.5931], ["Tm", 0.0342, 0.7103, 0.2932], ["O", 0.685, 0.8758, 0.3449], ["O", 0.1268, 0.6659, 0.4758], ["O", 0.3751, 0.4363, 0.8329], ["Y", 0.8802, 0.8103, 0.6309], ["Tm", 0.1865, 0.1862, 0.6944], ["O", 0.7219, 0.5988, 0.6239], ["Y", 0.4204, 0.0806, 0.7228], ["Tm", 0.5613, 0.8914, 0.8262], ["O", 0.4477, 0.1654, 0.2392], ["O", 0.6856, 0.2275, 0.4328], ["Tm", 0.2938, 0.5053, 0.6425], ["O", 0.262, 0.4947, 0.4413], ["O", 0.0528, 0.7703, 0.5987], ["O", 0.3281, 0.149, 0.6438], ["Tm", 0.026, 0.5864, 0.5565], ["Tm", 0.5971, 0.897, 0.688], ["O", 0.0091, 0.9937, 0.8227], ["Tm", 0.5553, 0.3209, 0.4088], ["O", 0.0884, 0.1067, 0.4206], ["O", 0.0965, 0.7182, 0.795], ["Tm", 0.6875, 0.1976, 0.6382], ["Y", 0.903, 0.3038, 0.8548], ["O", 0.7676, 0.0796, 0.8348], ["O", 0.8531, 0.8403, 0.4308], ["O", 0.1508, 0.5416, 0.6914], ["Tm", 0.2633, 0.7217, 0.7384], ["O", 0.2337, 0.391, 0.231], ["O", 0.3529, 0.7747, 0.33], ["Tm", 0.3384, 0.6428, 0.51], ["Tm", 0.6939, 0.9764, 0.2672], ["O", 0.8967, 0.7803, 0.3197], ["O", 0.1959, 0.6974, 0.2368], ["Tm", 0.2839, 0.8935, 0.4801], ["O", 0.8442, 0.8217, 0.5426], ["O", 0.8209, 0.2072, 0.2462], ["O", 0.188, 0.4653, 0.3279], ["O", 0.7865, 0.1191, 0.7012], ["O", 0.7186, 0.8817, 0.625], ["O", 0.3998, 0.7967, 0.4393], ["O", 0.9094, 0.0193, 0.2597], ["O", 0.8245, 0.5299, 0.2521], ["O", 0.4389, 0.4544, 0.5892], ["O", 0.4046, 0.0624, 0.4149], ["O", 0.2648, 0.1144, 0.7682], ["Tm", 0.0877, 0.9003, 0.7672], ["O", 0.2217, 0.8803, 0.7022], ["Tm", 0.3777, 0.9323, 0.2644], ["O", 0.9339, 0.3706, 0.5008], ["Tm", 0.2685, 0.9228, 0.6129], ["O", 0.6058, 0.367, 0.3207], ["Tm", 0.8694, 0.0238, 0.7683], ["Tm", 0.9163, 0.9725, 0.3572], ["O", 0.5643, 0.7068, 0.508], ["O", 0.7078, 0.3416, 0.8603], ["O", 0.7296, 0.1388, 0.5581], ["Tm", 0.5605, 0.4252, 0.6646], ["Y", 0.9895, 0.2822, 0.5706], ["H", 0.1681, 0.6716, 0.1993], ["H", 0.9768, 0.9896, 0.2527], ["H", 0.2373, 0.3784, 0.1922], ["H", 0.8202, 0.5498, 0.2137], ["H", 0.0517, 0.6166, 0.8971], ["H", 0.6426, 0.3279, 0.8891], ["H", 0.5258, 0.7948, 0.9319], ["H", 0.0689, 0.6419, 0.8209]]}, "definitions": "The barrier for holes is the channel's valence edge less the insulator's, and that for electrons is the insulator's conduction edge less the channel's. By our own rule, the glass's valence edge passes over one filled level for every 20 anions, which in oxides usually puts it 0.2 to 0.7 eV under the highest, and with nitrogen can put it further. Its conduction edge passes over up to as many empty levels that are spread over fewer than ten atoms.", "run_times": ["r²SCAN and HSE06 on the channel in our DFT code, 2 runs (3 to 12 atoms): 22 to 28 s each on 16 vCPUs (AMD EPYC, Intel Xeon).", "melt, quench and vibrations of the glass with PET-MAD, 6 runs (100 atoms): 1,908 to 2,593 s each on 4 vCPUs (AMD EPYC).", "r²SCAN relaxation of the glass in our DFT code, 6 runs (100 atoms): 196 to 420 s each on 16 vCPUs (AMD EPYC).", "levels of the glass in our DFT code, once with HSE06 and twice with dielectric-dependent PBE0, 6 runs (100 atoms): 284 to 430 s each on 16 vCPUs (AMD EPYC, Intel Xeon).", "melt and quench of the film with PET-MAD, 16 runs (122 atoms): 1,305 to 2,441 s each on 4 vCPUs (AMD EPYC).", "relaxation of the sheet on the film with PET-MAD and D3, 16 runs (158 atoms): 362 to 677 s each on 4 vCPUs (AMD EPYC, Intel Xeon).", "r²SCAN+rVV10 relaxation of the stack in our DFT code, 16 runs (158 atoms): 66 to 183 s each on 16 vCPUs (AMD EPYC, Intel Xeon)."]}